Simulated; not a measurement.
{"formula": "TlLuGeTe3", "space_group": "P2_1/m", "property": "relaxed structure and formation energy", "method": {"name": "r²SCAN+rVV10", "program": "our DFT code"}, "notes": ["A learned potential took the relaxation's first steps, and DFT finished it. No distortion of lower symmetry was looked for, except any that an order of spins or orbitals brings, so the crystal may be unstable against one.", "The values with spin–orbit coupling rest on a further run, with no atom moved. All the others leave it out. In our tests on six compounds, our DFT code and VASP differed by 0.01 eV per atom on average in the coupling's effect on the formation energy.", "The hull is built from a list of measured and predicted phases of these elements, in the same method. Most of those were relaxed by a learned potential and then loosely by DFT, which in a few left the potential's cell as it was.", "Without spin–orbit coupling, which lowers free atoms of Tl, Pb, Bi and Po, the cohesive energy is too high.", "A label such as Te1 counts that element's sites, in the structure's order.", "Our list of phases has no other structure of this formula, so none was compared.", "Without spin–orbit coupling, a narrow gap in r²SCAN+rVV10 of a compound of Sb, Te, Hg or Tl can be too wide as well as too narrow.", "With spin–orbit coupling a gap in r²SCAN+rVV10 is usually too narrow, so it needn't be nearer the real one than the gap without."], "structure": {"cell": {"a": 8.757, "b": 4.186, "c": 11.282, "beta": 107.26}, "sites": [["Tl", "2e", 0.2366, 0.25, 0.2867], ["Lu", "2e", 0.6366, 0.25, 0.1586], ["Ge", "2e", 0.1213, 0.25, 0.5526], ["Te", "2e", 0.1034, 0.25, 0.7863], ["Te", "2e", 0.6218, 0.25, 0.8906], ["Te", "2e", 0.6585, 0.25, 0.4318]], "relaxed_in": "r²SCAN+rVV10", "before_relaxation": {"source": "a calculated one from the Open Quantum Materials Database", "space_group": "P2_1/m", "cell": {"a": 8.944, "b": 4.227, "c": 11.464, "beta": 107.85}, "sites": [["Tl", "2e", 0.2362, 0.25, 0.2818], ["Lu", "2e", 0.6366, 0.25, 0.1599], ["Ge", "2e", 0.1222, 0.25, 0.5529], ["Te", "2e", 0.1067, 0.25, 0.7857], ["Te", "2e", 0.6181, 0.25, 0.892], ["Te", "2e", 0.6601, 0.25, 0.4318]]}}, "values": {"formation_energy_eV_per_atom": -0.76, "energy_above_hull_meV_per_atom": 33, "cohesive_energy_eV_per_atom": 3.85, "band_gap_eV": 0.78, "gap_is_direct": false, "least_direct_gap_eV": 0.91, "density_g_per_cm3": 7.02, "volume_Å3_per_atom": 32.91, "magnetic_order": "none", "formation_energy_with_spin_orbit_eV_per_atom": -0.73, "band_gap_with_spin_orbit_eV": 0.59, "least_direct_gap_with_spin_orbit_eV": 0.73, "dimensions_of_bonding": 3, "is_polar": false, "nearest_neighbours_Å": {"Ge–Te": 2.69, "Lu–Te": 2.99, "Tl–Te": 3.38}, "neighbours": {"Tl": "7 Te at 3.38 to 3.69 Å and 1 Ge at 3.44 Å", "Lu": "6 Te at 2.99 to 3.03 Å [LuTe₆ octahedron]", "Ge": "3 Te (1 at 2.69 and 2 at 2.82 Å), 2 Ge at 2.97 Å and 1 Tl at 3.44 Å", "Te1": "1 Ge at 2.69 Å, 2 Lu at 3.02 Å and 2 Tl at 3.53 Å", "Te2": "3 Lu (1 at 2.99 and 2 at 3.01 Å) and 2 Tl at 3.38 Å", "Te3": "2 Ge at 2.82 Å, 1 Lu at 3.03 Å and 3 Tl (1 at 3.57 and 2 at 3.69 Å)"}, "shortest_distances_of_other_pairs_Å": {"Lu–Ge": 3.92}, "lowest_mixture_of_other_formulas": [{"formula": "TlLuTe2", "space_group": "R-3m", "share_of_atoms": 0.667, "formation_energy_eV_per_atom": -1.154, "structure_is_from": "the Materials Project"}, {"formula": "GeTe", "space_group": "R-3m", "share_of_atoms": 0.333, "formation_energy_eV_per_atom": -0.069, "structure_is_from": "Alexandria"}], "energy_above_that_mixture_meV_per_atom": 33}, "notes_on_the_results": {"notes": ["Through its 7 Te, Tl shares faces with 2 Tl and 1 Lu, edges with 2 Tl, 1 Lu and 1 Ge, and corners with 8 Lu and 6 Ge. Through its 6 Te, Lu shares a face with 1 Tl, edges with 1 Tl, 4 Lu and 2 Ge, and corners with 8 Tl. Through its 3 Te, Ge shares edges with 1 Tl and 2 Lu, and corners with 6 Tl and 2 Ge (Ge–Te–Ge 96°).", "The formation energy is relative to hcp Tl, hcp Lu (ferromagnetic in r²SCAN+rVV10, unlike the real metal; the moments lower that metal by about 25 meV per Lu atom), diamond Ge and trigonal Te.", "No moments survive from a start with parallel spins.", "The band gap is indirect, from the zone-boundary point k = (0.5, 0, 0) to a point near k = (0.2, 0, 0.17). At their nearest, the two edges' k-points lie 0.22 Å⁻¹ apart. The least direct gap lies at the zone-boundary point k = (0.5, 0, 0). Here k is in the reciprocal axes of the conventional cell."], "on_the_method": {"known_error": "On compounds with a large volume per atom in our tests, it missed measured formation enthalpies by 0.06 eV per atom and volumes by 1.7% on average. Its competing phases and elements may have used any of our builds. Put on one zero, their energies agreed within 0.13 meV per atom in nine of ten, but about one magnetic run in fifty ended in another state."}}, "run_times": {"relaxation_and_ground_state": ["The learned potential PET-MAD, first guess at the structure, which DFT may not use (12 atoms): 15 s on 4 vCPUs (Intel Xeon).", "Our DFT code, r²SCAN+rVV10 single point, 2 runs (12 atoms, 30 k-points): 18 s and 34 s (spin-polarised) on 4 vCPUs (Intel Xeon).", "Our DFT code, r²SCAN+rVV10 single point (12 atoms, 144 k-points): 11 s on 16 vCPUs (Intel Xeon).", "Our DFT code, r²SCAN+rVV10 relaxation, 2 runs (12 atoms): 16 s (108 k-points, 2 steps) and 23 s (48 k-points, 10 steps) on 16 vCPUs (Intel Xeon).", "Our DFT code, r²SCAN+rVV10 single point with band energies, 3 runs (12 atoms, 60 k-points): from 8 s (bands at 15 k-points) to 24 s (bands at 119 k-points) on 16 vCPUs (Intel Xeon), summing to 45 s.", "Our DFT code, r²SCAN+rVV10+SOC single point with band energies, 2 runs (12 atoms, 30 k-points): 17 s (bands at 12 k-points) and 26 s (with a search for the band edges over many further k-points) on 16 vCPUs (Intel Xeon).", "Together these used 41 vCPU-minutes."]}}